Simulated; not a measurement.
{"formula": "CoS", "space_group": "P6_3/m", "property": "magnetic moments under pressure", "method": {"name": "r²SCAN, from cells of slightly less and more volume with the shape and atoms relaxed, at 0 K", "program": "dft", "known_error": "In our tests of r²SCAN on three strongly magnetic metals, the net moment's fall with pressure was within 12% of the measured one in two of them, but three times too small in YFe₂, and in 29 crystals whose d ln m/d ln V was 1 or more, another meta-GGA found no magnetic order in half, and typically differed by a factor of two in the rest."}, "notes": ["The remaining notes are on the crystal's structure and ground state.", "Without a U, r²SCAN can turn an insulating sulfide or selenide with moments into a metal, as r²SCAN did GaV₄S₈ in our tests, though most such metals had no gap in HSE06 either.", "r²SCAN can give a metal moments that are too large, or that the real one lacks, and can choose the wrong order."], "caution": "Some of these results are doubtful; see the notes after them.", "values": {"log_moment_slope_with_log_volume": 3.41, "hydrostatic_bulk_modulus_GPa": 26.8}, "structure": {"cell": {"a": 8.368, "c": 3.682}, "sites": [["Co", "6h", 0.0462, 0.4231, 0.25], ["S", "6h", 0.1028, 0.7092, 0.25]], "relaxed_in": "r²SCAN", "starting_structure": "a calculated one from the Alexandria database"}, "ground_state": {"method": "r²SCAN", "program": "dft", "energy_above_hull_meV_per_atom": 129, "magnetic_order": "antiferromagnetic"}, "notes_on_the_results": {"notes": ["With 2% less and more volume (steps of 0.02 in ln V), and the shape and atoms relaxed, in the same magnetic order, the pressure changes by +0.62 and −0.45 GPa, which is a bulk modulus of 26.8 GPa. Each 1% of volume changes a by 0.36% and c by 0.29%.", "The integral of the spin density's size, which is 0.83 μB per atom, changes by −6.91% when squeezed and by +6.74% when stretched, so d ln m/d ln V is 3.41.", "Its elastic constants give a hydrostatic bulk modulus of 25.4 GPa instead, so the modulus and any slopes are rough.", "The remaining notes are on the crystal's structure and ground state.", "The crystal lies 129 meV per atom above another structure of this formula, one from our own calculations in space group F-43m."]}, "run_times": {"this_property": ["r²SCAN relaxation in a fixed cell, 5 runs (12 atoms, 504 k-points, spin-polarised): from 37 s to 92 s (both of those: 4 steps) on 16 vCPUs, summing to 4.5 min."]}}